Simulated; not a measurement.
{"formula": "MnGa2Se4", "space_group": "I-42m", "property": "magnetic ground state among collinear orders", "method": {"name": "r²SCAN", "program": "dft", "known_error": "On insulators without a U in our tests, it told rightly whether a magnet has a net moment or is an antiferromagnet in 124 of 135, missed measured ordered moments by 0.4 μB on average, and gave an order to 9 of 22 that really have none."}, "notes": ["The moments are spins alone, and a site's is that within a sphere whose radius is about 0.4 of its atom's shortest bond.", "A real form can lie above another if it is made at high pressure or temperature. DFT can also misrank two forms, as r²SCAN puts rutile above anatase, and hcp Co above bcc."], "caution": "Some of these results are doubtful; see the notes after them.", "structure": {"cell": {"a": 5.47, "c": 11.671}, "sites": [["Mn", "2a", 0, 0, 0], ["Ga", "4d", 0, 0.5, 0.25], ["Se", "8i", 0.232, 0.232, 0.3756]], "relaxed_in": "r²SCAN", "starting_structure": "a calculated one from the Materials Project"}, "values": {"magnetic_order": "antiferromagnetic", "kind_of_order_is_decided_in_this_method": true, "net_moment_μB_per_formula_unit": 0.0, "site_moments_μB": {"Mn": [4.27, -4.27]}, "list_of_orders": [{"order": "the ground state's order (spins opposed in none of the Mn–Mn pairs at 5.47 Å and all at 7.00 Å)", "energy_meV_per_magnetic_atom": -10.2}, {"order": "spins opposed in all of the Mn–Mn pairs at 5.47 Å and half at 7.00 Å", "energy_meV_per_magnetic_atom": -9.2}, {"order": "spins opposed in half of the Mn–Mn pairs at 5.47 Å and half at 7.00 Å", "energy_meV_per_magnetic_atom": -8.8}, {"order": "parallel spins", "energy_meV_per_magnetic_atom": 0}]}, "ground_state": {"method": "r²SCAN", "program": "dft", "energy_above_hull_meV_per_atom": 12}, "notes_on_the_results": {"notes": ["By their coarse meshes of k-points, the list's energies can be several meV off.", "The crystal lies 12 meV per atom above another structure of this formula, a measured one (COD 7222755) in space group I-4.", "Spins are parallel out to 5.47 Å, and opposed in all of the Mn–Mn pairs at 7.00 Å and in none at 7.74 Å. The spins form alternating (001) layers, 5.8 Å apart.", "This is the lowest state found from four collinear starts. The list's distances and energies, per Mn, are from rougher runs with fewer k-points, on the structure relaxed from parallel spins. With the full k-points, and relaxed only where that promised a gain, this state lies 10.1 meV per Mn below parallel spins. Relaxing this order promised next to no gain, so its structure is the one to which the parallel start relaxed.", "Without a U, the gap in r²SCAN of a compound with moments on an open d shell can be several times too narrow."]}}